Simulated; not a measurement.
{"material": "amorphous SiO₂/largely crystalline HfO₂ with an oxide layer of Pm, at 3.6×10¹⁴ cations/cm²", "family": "thinner and thicker dipole layers between amorphous silica and largely crystalline hafnia", "design": {"dopant": "Pm", "codopant": null, "share": 50, "cations": 4}, "added_cations_1e14_per_cm2": {"Pm": 3.63}, "method": "Learned potentials made this structure. NEP89 quenched the two films, and PET-MAD relaxed them, and then, with every mass set to 25 u, melted the middle of the stack at 5000 K, held it at 3200 K for 4.5 ps, cooled it to 1400 K in 9 ps and then to 100 K, and relaxed it. r²SCAN in our DFT code at 500 eV (PAW, Γ point, dipole correction) then relaxed it for up to 12 steps, towards 0.12 eV/Å. Atoms tagged 0 stayed where the potentials put them, and those tagged 2 moved as one body. The undoped stacks' and crystalline oxides' values were calculated beforehand in our DFT code, with the same PAW files. A threshold shift is the vacuum step of a blank, which is the same stack with a layer of HfO₂, less this stack's. The learned potential is poor for open 4f shells, so it melted La in place of Pm, and only the DFT relaxation tells the two apart. There Pm is trivalent, with its 4f electrons held in the core, so their levels are left out of the gap. The blank's layer has as many cations as this one. What HSE06 adds to the blank is taken from a blank with eight. No cell was tested for whether bonds still join the silica to the hafnia.", "check_against_measurements": "At this dose the method failed its check. With La, Al and Y, mean shifts from the blank were 0.165 V off, where predicting no shift gives 0.166, though the three came out in the measured order. From the stack with no layer, which wasn't the check's zero, they were 0.05 V off. The measured values were interpolated or scaled from other doses, and the other elements and quantities are unchecked at this one. No measured shift was compared for Pm.", "limits": "There is no silicon channel, gate metal or fixed charge, and the layer was put at the interface by hand. The potentials have no explicit long-range electrostatics. PET-MAD's energies favour large dipoles more than r²SCAN's do, so it probably exaggerates differences between layers. The slab's free faces can set its gap. The melt's height is fixed by an assumed volume for each oxide, which the added thickness mostly repeats.", "note": "This is one small glass. Its step scatters from glass to glass by 0.6 to 1.2 V, depending on the layer, so only the mean of many is a prediction. A state's shares are as our DFT code divides it among the atoms, and another division would give other shares.", "caution": "Some of these results are doubtful; see the notes after them.", "zero_of_the_shifts": "The blank only adds HfO₂ to HfO₂, which should shift nothing, yet its vacuum step lies 0.21 ± 0.05 V from that of the stack with no layer, for an unknown cause. So the zero of these shifts is unsure by about that much, and those from the blank were mostly more negative than the measured ones.", "threshold_shift_of_all_cells_V": {"mean": -0.421, "standard_error": 0.082, "cells": 128, "mean_from_the_stack_with_no_layer": -0.207}, "r2SCAN": {"vacuum_step_hafnia_less_silica_eV": -1.736, "slab_gap_eV": 3.861, "highest_filled_state_shares": {"Si": 0.02, "O": 0.95, "Hf": 0.0, "Pm": 0.03}, "lowest_empty_state_shares": {"Si": 0.0, "O": 0.42, "Hf": 0.58, "Pm": 0.0}, "threshold_shift_V": -0.237, "largest_force_left_eV_per_angstrom": 0.118, "dopants": {"Pm": {"effective_coordination_number": 4.68, "oxygen_bond_angstrom": 2.329, "share_of_its_oxygens_on_Si": 0.59, "share_of_its_oxygens_on_Hf": 0.53}}, "Si_O_Si_bridges": 41, "oxygens_on_one_Si": 14, "O_O_bonds": 0}, "structure_from_the_learned_potentials": {"cell_angstrom": [10.5, 10.5, 28.0], "elements": "Si O O O O O Si Si Si O O Si O O O O Si O Si O O Si Si O O O Si O O Si O O Si Si O Si O Si O O Si Si Si O O O O O Si O O O O O O O O O Si O O O Si O Si O Si O O O Si O Hf Hf Hf O O O O O O O O O O O O Hf Hf Hf O O Hf Hf Hf O Hf Hf O Hf Hf O O O O O Hf O O O Hf Hf O Hf O O O Hf O Hf O O O O O O O O Hf O O O O O O Hf Hf Hf O Hf O O O O O Pm Pm O O Pm Pm O O O", "tags": "1110001011101001010110000001010001111000110010010101001010110110100101012222112221122111111211222121212111221111211122122111122222122121222111221111111111", "positions_angstrom": [[9.698, 4.823, 11.404], [9.196, 5.163, 9.912], [3.098, 10.083, 11.613], [1.648, 9.165, 5.714], [3.771, 7.743, 5.336], [7.476, 1.032, 5.977], [1.318, 10.264, 15.486], [8.667, 5.42, 8.39], [9.296, 4.64, 16.346], [8.906, 1.857, 11.948], [5.898, 3.672, 11.146], [5.131, 8.196, 6.123], [6.135, 9.895, 19.223], [7.151, 5.95, 8.27], [3.136, 3.356, 7.28], [1.9, 6.492, 14.095], [9.757, 3.975, 6.368], [8.282, 4.535, 12.206], [4.71, 3.02, 7.252], [5.33, 1.034, 10.538], [1.964, 4.382, 9.396], [0.182, 9.459, 6.33], [2.316, 7.725, 6.032], [6.136, 0.165, 7.999], [9.752, 8.157, 5.993], [8.655, 4.036, 7.557], [6.038, 0.501, 6.44], [8.937, 9.775, 12.36], [9.465, 2.635, 5.563], [2.072, 4.028, 10.96], [4.958, 1.707, 6.314], [1.26, 6.576, 5.613], [10.224, 6.617, 6.178], [3.131, 8.516, 11.348], [3.333, 2.885, 11.051], [4.93, 2.612, 10.386], [4.367, 7.878, 12.26], [5.891, 5.716, 7.282], [1.317, 1.88, 8.581], [0.708, 3.971, 7.085], [6.299, 10.446, 9.688], [6.637, 4.844, 12.048], [0.189, 0.71, 8.74], [9.818, 6.382, 7.749], [1.746, 7.873, 11.879], [0.458, 9.828, 7.906], [9.933, 0.17, 5.614], [7.815, 0.262, 10.08], [9.016, 1.282, 6.331], [2.882, 3.667, 14.398], [6.062, 6.858, 6.107], [10.378, 0.41, 10.288], [9.345, 1.273, 7.951], [4.539, 5.926, 8.173], [3.472, 7.814, 9.929], [2.402, 7.455, 7.643], [10.426, 6.042, 12.209], [9.585, 5.311, 5.44], [8.991, 0.422, 11.227], [6.376, 6.315, 11.343], [4.741, 8.423, 7.694], [6.645, 8.209, 13.13], [1.48, 6.437, 12.546], [5.104, 2.772, 8.796], [5.958, 7.877, 11.722], [5.697, 9.625, 5.617], [1.774, 3.389, 8.15], [0.488, 3.689, 11.425], [5.662, 4.224, 6.682], [5.992, 4.766, 13.534], [3.788, 7.325, 8.45], [6.026, 8.951, 10.444], [4.436, 4.537, 22.224], [7.936, 9.79, 22.242], [6.186, 1.873, 21.127], [7.936, 0.758, 20.85], [3.472, 4.583, 18.615], [5.894, 9.61, 15.407], [6.188, 8.495, 22.611], [4.437, 3.284, 20.639], [7.94, 8.539, 20.657], [2.55, 6.952, 19.029], [9.751, 4.561, 17.972], [6.184, 5.684, 22.657], [6.183, 0.438, 22.663], [9.848, 7.059, 19.006], [6.18, 2.257, 19.102], [1.833, 5.014, 15.543], [4.319, 9.692, 18.596], [8.009, 6.48, 18.181], [7.075, 4.7, 18.213], [4.436, 0.757, 20.842], [1.301, 4.959, 18.571], [4.793, 3.881, 14.881], [4.436, 9.791, 22.239], [0.936, 0.758, 20.843], [0.936, 4.538, 22.229], [7.958, 2.936, 18.303], [4.439, 8.536, 20.655], [6.097, 0.994, 15.883], [7.935, 4.537, 22.227], [0.715, 8.921, 16.186], [2.686, 0.441, 22.66], [6.072, 6.921, 18.967], [4.984, 1.904, 14.331], [4.23, 8.189, 17.285], [2.688, 7.127, 21.136], [9.683, 3.245, 22.602], [8.524, 6.058, 16.254], [1.192, 0.982, 16.568], [4.354, 6.318, 18.109], [0.89, 8.23, 18.154], [9.689, 8.497, 22.613], [7.983, 9.909, 18.628], [9.69, 1.931, 19.015], [4.546, 0.789, 17.422], [7.937, 6.012, 20.844], [9.686, 1.876, 21.131], [2.217, 9.738, 18.604], [9.688, 7.128, 21.137], [2.688, 5.686, 22.657], [0.641, 0.483, 14.166], [5.352, 3.102, 16.62], [1.234, 6.316, 17.074], [2.655, 1.871, 19.06], [2.688, 3.245, 22.595], [0.932, 3.285, 20.645], [9.687, 0.44, 22.664], [2.686, 1.874, 21.125], [7.936, 3.285, 20.642], [4.09, 5.668, 16.051], [9.686, 5.685, 22.657], [0.938, 6.01, 20.843], [10.109, 9.814, 18.59], [0.937, 8.536, 20.655], [0.919, 0.906, 18.488], [0.936, 9.792, 22.238], [6.187, 7.128, 21.135], [6.185, 3.243, 22.596], [4.39, 2.73, 18.398], [10.402, 4.482, 15.143], [1.682, 3.751, 17.119], [4.438, 6.01, 20.838], [2.686, 8.498, 22.609], [7.586, 0.979, 17.411], [8.27, 9.099, 14.4], [4.344, 8.11, 14.879], [8.413, 3.272, 16.233], [2.851, 9.963, 14.93], [9.411, 2.209, 14.062], [2.954, 1.138, 13.229], [7.877, 8.392, 17.441], [7.788, 0.834, 14.718], [2.468, 5.319, 11.823]]}, "structure_after_r2SCAN": {"cell_angstrom": [10.5, 10.5, 28.0], "elements": "Si O O O O O Si Si Si O O Si O O O O Si O Si O O Si Si O O O Si O O Si O O Si Si O Si O Si O O Si Si Si O O O O O Si O O O O O O O O O Si O O O Si O Si O Si O O O Si O Hf Hf Hf O O O O O O O O O O O O Hf Hf Hf O O Hf Hf Hf O Hf Hf O Hf Hf O O O O O Hf O O O Hf Hf O Hf O O O Hf O Hf O O O O O O O O Hf O O O O O O Hf Hf Hf O Hf O O O O O Pm Pm O O Pm Pm O O O", "tags": "1110001011101001010110000001010001111000110010010101001010110110100101012222112221122111111211222121212111221111211122122111122222122121222111221111111111", "positions_angstrom": [[9.755, 4.858, 11.373], [9.246, 5.145, 9.876], [3.146, 10.185, 11.308], [1.648, 9.165, 5.714], [3.771, 7.743, 5.336], [7.476, 1.032, 5.977], [1.461, 10.215, 15.025], [8.667, 5.42, 8.39], [9.346, 4.647, 15.85], [8.967, 1.817, 11.899], [5.988, 3.713, 11.064], [5.131, 8.196, 6.123], [6.25, 9.893, 18.78], [7.151, 5.95, 8.27], [3.136, 3.356, 7.28], [1.988, 6.576, 13.932], [9.757, 3.975, 6.368], [8.323, 4.612, 12.14], [4.71, 3.02, 7.252], [5.41, 1.079, 10.558], [1.983, 4.389, 9.378], [0.182, 9.459, 6.33], [2.316, 7.725, 6.032], [6.136, 0.165, 7.999], [9.752, 8.157, 5.993], [8.655, 4.036, 7.557], [6.038, 0.501, 6.44], [8.98, 9.673, 12.274], [9.465, 2.635, 5.563], [2.124, 4.085, 10.943], [4.958, 1.707, 6.314], [1.26, 6.576, 5.613], [10.224, 6.617, 6.178], [3.121, 8.613, 11.236], [3.402, 2.944, 11.05], [4.997, 2.643, 10.377], [4.353, 7.971, 12.163], [5.891, 5.716, 7.282], [1.317, 1.88, 8.581], [0.708, 3.971, 7.085], [6.33, 10.474, 9.671], [6.708, 4.926, 11.903], [0.189, 0.71, 8.74], [9.818, 6.382, 7.749], [1.726, 8.024, 11.793], [0.458, 9.828, 7.906], [9.933, 0.17, 5.614], [7.852, 0.247, 10.048], [9.016, 1.282, 6.331], [2.936, 3.594, 14.047], [6.062, 6.858, 6.107], [10.411, 0.368, 10.272], [9.345, 1.273, 7.951], [4.539, 5.926, 8.173], [3.466, 7.77, 9.914], [2.402, 7.455, 7.643], [10.469, 6.13, 12.097], [9.585, 5.311, 5.44], [9.028, 0.368, 11.199], [6.381, 6.353, 11.142], [4.741, 8.423, 7.694], [6.598, 8.056, 13.069], [1.515, 6.556, 12.401], [5.104, 2.772, 8.796], [5.949, 7.875, 11.613], [5.697, 9.625, 5.617], [1.774, 3.389, 8.15], [0.555, 3.74, 11.441], [5.662, 4.224, 6.682], [6.024, 4.937, 13.361], [3.788, 7.325, 8.45], [6.03, 8.98, 10.39], [4.552, 4.547, 21.746], [8.052, 9.799, 21.764], [6.302, 1.882, 20.649], [8.052, 0.767, 20.372], [3.518, 4.575, 18.177], [5.991, 9.615, 15.13], [6.304, 8.505, 22.134], [4.553, 3.294, 20.161], [8.056, 8.548, 20.179], [2.652, 6.961, 18.574], [9.763, 4.613, 17.493], [6.3, 5.694, 22.179], [6.299, 0.448, 22.185], [9.946, 7.06, 18.541], [6.284, 2.286, 18.657], [1.912, 4.958, 15.187], [4.431, 9.698, 18.143], [8.119, 6.478, 17.688], [7.139, 4.728, 17.726], [4.552, 0.766, 20.364], [1.353, 4.951, 18.182], [4.85, 3.874, 14.531], [4.551, 9.801, 21.761], [1.052, 0.768, 20.365], [1.052, 4.548, 21.752], [8.053, 2.961, 17.851], [4.554, 8.546, 20.178], [6.225, 1.009, 15.479], [8.05, 4.546, 21.75], [0.764, 8.91, 15.706], [2.802, 0.451, 22.182], [6.211, 6.948, 18.507], [5.121, 1.916, 13.934], [4.335, 8.151, 16.89], [2.804, 7.137, 20.658], [9.798, 3.255, 22.125], [8.588, 6.071, 15.733], [1.244, 0.948, 16.086], [4.462, 6.291, 17.704], [0.994, 8.232, 17.684], [9.805, 8.507, 22.135], [8.098, 9.903, 18.19], [9.819, 1.974, 18.543], [4.651, 0.81, 17.007], [8.052, 6.022, 20.366], [9.801, 1.885, 20.653], [2.32, 9.738, 18.11], [9.803, 7.138, 20.66], [2.804, 5.695, 22.179], [0.917, 0.516, 13.688], [5.478, 3.112, 16.228], [1.292, 6.278, 16.673], [2.763, 1.852, 18.599], [2.803, 3.255, 22.117], [1.047, 3.295, 20.168], [9.803, 0.45, 22.186], [2.802, 1.884, 20.648], [8.051, 3.295, 20.164], [4.154, 5.642, 15.673], [9.802, 5.695, 22.18], [1.054, 6.02, 20.365], [10.22, 9.826, 18.141], [1.052, 8.545, 20.178], [1.025, 0.923, 18.01], [1.052, 9.802, 21.76], [6.303, 7.137, 20.658], [6.301, 3.253, 22.118], [4.489, 2.731, 17.964], [10.494, 4.418, 14.704], [1.673, 3.691, 16.761], [4.553, 6.02, 20.361], [2.802, 8.507, 22.132], [7.702, 1.005, 17.047], [8.208, 9.017, 14.272], [4.466, 8.065, 14.578], [8.481, 3.266, 15.762], [3.012, 9.89, 14.566], [9.65, 2.06, 13.921], [3.107, 1.147, 12.96], [8.035, 8.423, 16.918], [7.974, 0.74, 14.495], [2.517, 5.451, 11.679]]}, "notes_on_the_results": {"known_limit": "Where our DFT code holds a lanthanide's 4f shell in the core, it uses pslibrary's PAW files with an added f projector. That projector was set by agreement with VASP, so a repeat in VASP isn't wholly independent. "}, "run_times": ["melt and quench of 2 cells with the learned potential PET-MAD, 64 runs (154 atoms): 2,827 to 5,290 s each on 4 vCPUs (AMD EPYC).", "r²SCAN relaxation in our DFT code, 128 runs (154 atoms): 116 to 854 s each on 16 vCPUs (AMD EPYC, Intel Xeon).", "HSE06 single point in our DFT code, 4 runs (154 atoms): 492 to 603 s each on 16 vCPUs (AMD EPYC)."]}